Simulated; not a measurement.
{"formula": "Ti4Mn3Rh", "space_group": "Pmmm", "property": "electric field gradients and quadrupole couplings", "method": {"name": "r²SCAN", "program": "dft", "known_error": "In our tests on 74 crystals, none a known magnet or with a U, 83 quadrupole couplings lay typically 10% from the measured ones, but small ones can be far off, and in four salts with nearly degenerate d orbitals Fe's Mössbauer splittings were mostly 1.6 to 3 times too large."}, "notes": ["The gradients are for atoms at rest. Vzz is the tensor's principal value of largest size. A coupling is the size of eQVzz/h, for the isotope's tabulated quadrupole moment Q (Stone, IAEA, INDC(NDS)-0833, 2021). A site's number counts its element's sites in the structure's order.", "The gradients are those of the magnetic state, whose order, uneven filling of the orbitals or slight distortion can give a site a gradient or an asymmetry that the structure's symmetry forbids. Where it makes a site's atoms differ, the largest is given. An NQR line leaves out the hyperfine field of that order, which would split it.", "The remaining notes are on the crystal's structure and ground state.", "r²SCAN can give a metal moments that are too large, or that the real one lacks, and can choose the wrong order."], "caution": "Some of these results are doubtful; see the notes after them.", "values": {"sites": {"Ti1": {"Vzz_1e21_V_per_m2": -0.47, "asymmetry": 0.41, "isotope": "49Ti", "quadrupole_coupling_size_MHz": 2.81, "highest_NQR_line_MHz": 0.591}, "Ti2": {"Vzz_1e21_V_per_m2": 0.53, "asymmetry": 0.43, "isotope": "49Ti", "quadrupole_coupling_size_MHz": 3.14, "highest_NQR_line_MHz": 0.66}, "Ti3": {"Vzz_1e21_V_per_m2": 0.16, "asymmetry": 0.51, "isotope": "49Ti", "quadrupole_coupling_size_MHz": 0.962, "highest_NQR_line_MHz": 0.201}, "Mn1": {"Vzz_1e21_V_per_m2": -0.82, "asymmetry": 0.51, "Vzz_axis": "along a", "isotope": "55Mn", "quadrupole_coupling_size_MHz": 6.57, "highest_NQR_line_MHz": 1.88}, "Mn2": {"Vzz_1e21_V_per_m2": -1.34, "asymmetry": 0.05, "Vzz_axis": "along a", "isotope": "55Mn", "quadrupole_coupling_size_MHz": 10.7, "highest_NQR_line_MHz": 3.21}, "Rh": {"Vzz_1e21_V_per_m2": 5.92, "asymmetry": 0.03}}}, "structure": {"cell": {"a": 3.014, "b": 4.302, "c": 8.456}, "sites": [["Ti", "1a", 0, 0, 0], ["Ti", "1c", 0, 0, 0.5], ["Ti", "2r", 0, 0.5, 0.2405], ["Mn", "1f", 0.5, 0.5, 0], ["Mn", "2s", 0.5, 0, 0.2487], ["Rh", "1h", 0.5, 0.5, 0.5]], "relaxed_in": "r²SCAN", "starting_structure": "a calculated one from the Alexandria database"}, "ground_state": {"method": "r²SCAN", "program": "dft", "energy_above_hull_meV_per_atom": 17, "magnetic_order": "ferrimagnetic"}, "notes_on_the_results": {"notes": ["By Löwdin's projections, Mn1's d orbitals hold 5.99 electrons, and dxy + dx²−y² − (dxz + dyz)/2 − dz² is −0.02, with z along the axis of Vzz; Mn2's d orbitals hold 5.98 electrons, and dxy + dx²−y² − (dxz + dyz)/2 − dz² is −0.01, with z along the axis of Vzz. These counts move charge from anions to cations, so they compare only between sites with like neighbours, and to about 0.03 electron. A positive imbalance makes Vzz more positive, but uneven p orbitals, which aren't counted, often outweigh it.", "At Ti1, Ti2, Ti3 and Rh, a coarser mesh of k-points may change the gradient by up to a quarter, or by 0.04 × 10²¹ V/m² where it is small.", "The remaining notes are on the crystal's structure and ground state.", "Another structure of this formula, one built by analogy with a form of Ti₄Mn₃Fe, in space group P4/mmm, lies 17 meV per atom below the crystal."]}, "run_times": {"this_property": ["r²SCAN single point with electric field gradients, 2 runs (8 atoms, spin-polarised): 86 s (1,728 k-points) and 2.2 min (3,458 k-points) on 16 vCPUs (AMD EPYC).", "r²SCAN single point (8 atoms, 768 k-points, spin-polarised): 44 s on 16 vCPUs (AMD EPYC).", "Together these used 70 vCPU-minutes."]}}